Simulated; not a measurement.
{"formula": "SrIr2In9", "space_group": "P6/mmm", "property": "orbital make-up of the electronic states", "method": {"name": "r²SCAN, with Löwdin's projections of the states", "program": "our DFT code", "known_error": "In our tests on 61 crystals, our DFT code and VASP agreed within 0.05 eV on a centre and 1 point on a share nine times in ten, but another choice of orbitals often changes a share by 10 to 60% of itself, and typically moves a centre by 0.1 eV, or by 0.3 for an early metal's d and 0.7 for a metal's p."}, "notes": ["Our DFT code projects the states on free atoms' orbitals, made orthogonal by Löwdin's method, and our own script averages over energy, so counts and shares are approximate.", "A shell's centre is the mean energy of the middle 80% of its filled states, over all its element's atoms, and its marks are the means around their 10% and 90% points. Its count includes its share of the bonds, so a formally empty shell has one too.", "Energies are from the Fermi level, and states are counted down to −12 eV, or −17 for In 5s and In 5p. A shell may have gaps between its marks, so its centre is a mean and needn't be a level. Weight in a distant band can pull a mark far out, and the centre too.", "Densities of states are of both spins, and are converged to about 5%, except beside narrow peaks and in dips. Those at the Fermi level are averaged over about 0.1 eV, so beside a steep edge they take in its tail.", "The rest of the states lies in shells that aren't named, such as most elements' outer s, or in no orbital, as between the atoms. Most metals' empty p shells aren't projected on, so their neighbours' counts and shares take in part of that weight.", "The empty d shell of Sr is projected on for the shares, and not for the counts.", "The d shell of Sr is wide enough to take in part of the neighbours' states, so its weight at the Fermi level can be too high.", "These states are calculated without spin–orbit coupling, which would split In 5p and Ir 5d."], "values": {"filled_shells": {"Ir 5d": {"electrons_per_atom": 8.1, "centre_eV": -3.19, "lower_mark_eV": -4.9, "upper_mark_eV": -1.6}, "In 5s": {"electrons_per_atom": 1.1, "centre_eV": -6.02, "lower_mark_eV": -9.3, "upper_mark_eV": -2.6}, "In 5p": {"electrons_per_atom": 2.1, "centre_eV": -3.67, "lower_mark_eV": -8.0, "upper_mark_eV": -1.0}}, "states_at_the_fermi_level_per_eV_per_atom": 0.18, "mean_states_per_eV_per_atom_in_ranges_from_the_fermi_level": {"−1.5 to 0 eV": 0.33, "−0.3 to 0 eV": 0.16, "0 to 0.3 eV": 0.3, "0 to 1.5 eV": 0.46}, "shares_at_the_fermi_level_percent": {"In 5p": 54, "Ir 5d": 18, "In 5s": 12, "Sr 4d": 9, "the rest": 7}, "states_at_the_fermi_level_per_eV_per_atom_of_its_element": {"Sr 4d": 0.2, "Ir 5d": 0.19, "In 5s": 0.03, "In 5p": 0.13}}, "structure": {"cell": {"a": 8.928, "c": 4.255}, "sites": [["Sr", "1a", 0, 0, 0], ["Ir", "2c", "1/3", "2/3", 0], ["In", "3f", 0.5, 0, 0], ["In", "6m", 0.2055, 0.411, 0.5]], "relaxed_in": "r²SCAN", "starting_structure": "a calculated one from the Alexandria database"}, "ground_state": {"method": "r²SCAN", "program": "our DFT code", "energy_above_hull_meV_per_atom": 8, "magnetic_order": "none"}, "notes_on_the_results": {"notes": ["Within 1.5 eV of the Fermi level the density of states, per eV and atom and averaged over about 0.1 eV, is highest (0.65) at +1.35 eV. Within 1.5 eV of the Fermi level it is lowest (0.16) at −0.10 eV."]}, "run_times": {"this_property": ["Our DFT code, r²SCAN single point with density of states, 2 runs (12 atoms, 200 k-points, 1,296-point k-mesh for the density of states): 11 to 34 s each on 16 vCPUs.", "Of these, the runs added for the analysis of the shells (methods run: r²SCAN) used 9.1 vCPU-minutes.", "Of these, the runs added for the analysis of the Fermi level (methods run: r²SCAN) used 2.9 vCPU-minutes.", "A calculation may also rest on runs that weren't added for it."]}}